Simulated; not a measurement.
{"formula": "CsNaNpI6", "space_group": "P-31c", "property": "Bader charges", "method": {"name": "r²SCAN+U (U = 1 eV on Np), with Bader's analysis of the density", "program": "our DFT code", "known_error": "In our tests on over 100 crystals, our DFT code's and VASP's mean charges of an element differed by 0.01 e in the median, and by about 0.3 e at most, in perchlorates, where our DFT code's match a calculation with all the electrons."}, "notes": ["A Bader charge is not an oxidation state: in a salt it's usually smaller, and in an alloy it also counts how the atoms share the space.", "Our own script averages the atoms' charges, and gives any maximum of the density on a bond between two like atoms of a non-metal or metalloid to those atoms.", "The values leave out spin–orbit coupling.", "The remaining notes are on the crystal's structure and ground state.", "The ground state's moments on neptunium are the spins alone, without the orbital moments that spin–orbit coupling brings. The real moments on neptunium, and their order, may be quite different, or they may vanish.", "With spin–orbit coupling a gap in r²SCAN+U is usually too narrow, so it needn't be nearer the real one than the gap without.", "r²SCAN+U can choose the wrong magnetic order, or give one to a crystal that really has none."], "caution": "The crystal's structure or ground state is in some doubt; see the notes after the results.", "values": {"mean_charges_e": {"Cs": 0.86, "Na": 0.87, "Np": 1.97, "I": -0.62}, "mean_basin_volumes_Å3": {"Cs": 41.9, "Na": 10.3, "Np": 21.4, "I": 56.4}}, "structure": {"cell": {"a": 7.995, "c": 17.373}, "sites": [["Cs", "2b", 0, 0, 0], ["Na", "2c", "1/3", "2/3", 0.25], ["Np", "2d", "2/3", "1/3", 0.25], ["I", "12i", 0.0185, 0.3685, 0.6492]], "relaxed_in": "r²SCAN+U (U = 1 eV on Np)", "starting_structure": "a calculated one from the Alexandria database"}, "ground_state": {"method": "r²SCAN+U", "program": "our DFT code", "energy_above_hull_meV_per_atom": 43, "magnetic_order": "antiferromagnetic", "kind_of_order_is_decided_in_this_method": false}, "notes_on_the_results": {"notes": ["The basins leave out 14% of the cell, where the density is under 0.001 electrons per bohr³.", "The remaining notes are on the crystal's structure and ground state.", "The magnetic order is undecided, since the lowest states are too close to rank with confidence. The spins lie 8.0 Å or more apart and hardly couple, so they would be paramagnetic at all but the lowest temperatures.", "The ground state's band edges weren't searched for again with spin–orbit coupling, so its gap with that may be too wide."]}, "run_times": {"this_property": ["Our DFT code, r²SCAN+U single point with Bader charges (36 atoms, 24 k-points, spin-polarised): 8.5 min on 16 vCPUs (Intel Xeon)."]}}